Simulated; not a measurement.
{"formula": "SmAgS2", "space_group": "P4_32_12", "property": "Bader charges", "method": {"name": "r²SCAN, with Bader's analysis of the density", "program": "our DFT code", "known_error": "In our tests on ten compounds of lanthanides with 4f in the core, our DFT code's charge on the lanthanide was 0.03 to 0.08 e higher than VASP's, and no other element's differed by more."}, "notes": ["A Bader charge is not an oxidation state: in a salt it's usually smaller, and in an alloy it also counts how the atoms share the space.", "Our own script averages the atoms' charges, and gives any maximum of the density on a bond between two like atoms of a non-metal or metalloid to those atoms.", "The remaining notes are on the crystal's structure and ground state.", "Sm is calculated as trivalent, with its 4f electrons held in the core, so their moment and levels are left out. Its PAW file is pslibrary's, regenerated with an added f projector that was set by agreement with VASP.", "Sm's empty 4f level may really lie below the conduction band, and narrow the gap.", "r²SCAN puts Cu's and Ag's filled d levels too high, so such a compound's gap is typically 0.6 to 1.1 eV too narrow, and can close."], "values": {"mean_charges_e": {"Ag": 0.38, "Sm": 1.98, "S": -1.18}, "mean_basin_volumes_Å3": {"Ag": 21.9, "Sm": 17.8, "S": 28.2}}, "structure": {"cell": {"a": 7.769, "c": 12.74}, "sites": [["Ag", "8b", 0.0169, 0.258, 0.3054], ["Sm", "8b", 0.001, 0.2499, 0.8724], ["S", "8b", 0.0259, 0.2248, 0.6518], ["S", "8b", 0.0328, 0.2825, 0.0929]], "relaxed_in": "r²SCAN", "starting_structure": "a calculated one from the Materials Project"}, "ground_state": {"method": "r²SCAN", "program": "our DFT code", "energy_above_hull_meV_per_atom": 4, "magnetic_order_without_4f_moments": "none"}, "notes_on_the_results": {"notes": ["The remaining notes are on the crystal's structure and ground state.", "The crystal's relaxation began in space group P2_1 with 32 atoms in the primitive cell, and ended within 0.03 Å of the higher symmetry of space group P4_32_12."]}, "run_times": {"this_property": ["Our DFT code, r²SCAN single point with Bader charges (32 atoms, 60 k-points): 43 s on 16 vCPUs (AMD EPYC)."]}}